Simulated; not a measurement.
{"material": "amorphous Ge₃₅Se₃₄Te₃₁", "family": "infrared chalcogenide glasses", "design": {"base": "Ge", "second": "Te", "second_percent": 31, "third": "Se", "third_percent": 34, "fourth": null, "fourth_percent": 0}, "nominal_atomic_percent": {"Ge": 35.0, "Se": 34.0, "Te": 31.0}, "method": "One cell of this glass, which learned potentials quenched from the melt and DFT then relaxed. One cell's values scatter about the glass's. The melts were cooled under a load, which was chosen to bring six trial glasses near their measured densities. So fast a quench leaves more disorder than a real glass has, and the composition may really crystallise or unmix. VASP then calculated the cells in r²SCAN+rVV10 at one k-point, without spin. A cell counts as relaxed if no force is over 0.15 eV/Å. A learned potential proposes how the ions follow a strain or a field, and directions in which it slides are pinned. That can leave one cell's modulus a fifth too high. The moduli are Voigt's averages, an upper bound. Neighbours are counted within 0.4 Å of the sum of their covalent radii but not across four-membered rings, and their means are over the atoms. The mean bond length averages each kind of bond's median. The formation energy is from the elements' crystals and molecules, whose runs had their own cutoff and k-meshes, with no correction. The electrons' responses are plain r²SCAN's. The spectrum is of independent electrons on a finer mesh, with the empty bands raised by HSE06's shift. Tauc's line is fitted where α is 100,000 to 400,000 per cm. The index is at 1550 nm, from that spectrum alone. The index leaves out the defects' absorption, below the Tauc gap or under 0.25 eV in r²SCAN. A nearly gapless cell's index can be a fifth from the others'.", "check_against_measurements": {"summary": "Against measurements on chalcogenide films and glasses, this method's mean error, and its root-mean-square error in a change, were: density 3% low and 4% (32 cases, and 1 with no value); Young's modulus 14% low and 20% (32 cases); index 7% high and 11% (18 cases); dielectric constant κ 4% high and 24% (8 cases, and 2 with no value); Tauc gap 22% low and 29% (27 cases). Over amorphous materials of all sorts, they were 1% high and 2% for 50 bond lengths, and 1% high and 13% for 53 coordination numbers. Between like materials the Tauc gap did no better than predicting no change. There were too few cases to judge dielectric constant κ. No formation energy or thermal conductivity was compared.", "properties": {"density": {"bar": "met", "least_change_taken_as_resolved": "10%"}, "Young's modulus": {"bar": "missed, with an error in a change of 20%, against a bar of 13% and 44% for predicting no change", "least_change_taken_as_resolved": "22%"}, "refractive index": {"bar": "missed, with an error in a change of 11%, against a bar of 3.5% and 22% for predicting no change", "least_change_taken_as_resolved": "13%"}, "mean bond length": {"bar": "missed, with an error in a change of 2.7% among films, against a bar of 2% and 22% for predicting no change", "least_change_taken_as_resolved": "4%"}, "mean coordination number": {"bar": "missed, with an error in a change of 13% (15% among films), against a bar of 10% and 69% for predicting no change", "least_change_taken_as_resolved": "17%"}}, "failed": {"Tauc gap, between like materials": "an error in a change of 29%, against a bar of 9% and 24% for predicting no change"}}, "atoms_in_the_cell": {"Ge": 35, "Se": 34, "Te": 31}, "density_g_per_cm3": 4.981, "youngs_modulus_gpa": 22.824, "mean_coordination": 2.66, "mean_bond_length_angstrom": 2.531, "formation_energy_ev_per_atom": -0.066, "static_dielectric_constant": 21.847, "refractive_index": 3.656, "tauc_gap_ev": 0.821, "bulk_modulus_gpa": 17.174, "shear_modulus_gpa": 8.926, "electronic_dielectric_constant": 11.395, "hse06_gap_between_levels_at_gamma_ev": 0.823, "failures": [], "structure_from_the_learned_potential": {"cubic_cell_side_angstrom": 14.481, "positions_angstrom": {"Ge": [[10.512, 5.112, 1.33], [13.443, 13.799, 6.383], [13.692, 3.211, 13.639], [12.697, 12.681, 9.882], [9.282, 14.058, 11.467], [10.301, 9.129, 7.818], [4.908, 10.279, 1.73], [7.487, 14.09, 8.529], [1.748, 12.157, 10.36], [9.634, 3.906, 11.966], [6.816, 8.031, 14.194], [14.48, 11.805, 13.444], [9.01, 10.175, 13.067], [2.371, 11.241, 13.881], [12.103, 11.775, 5.865], [2.102, 13.39, 2.618], [4.531, 6.343, 1.569], [13.694, 5.38, 10.347], [8.293, 11.906, 5.2], [4.38, 3.724, 4.375], [2.062, 5.209, 6.819], [3.009, 6.866, 9.33], [12.188, 10.379, 0.464], [1.154, 10.557, 6.573], [8.426, 1.841, 14.157], [3.863, 9.306, 6.608], [4.711, 14.314, 10.28], [13.188, 4.195, 5.472], [6.504, 7.141, 8.266], [7.492, 3.655, 3.467], [2.296, 4.511, 12.227], [4.916, 12.079, 4.665], [11.224, 5.836, 8.141], [7.798, 9.537, 6.017], [14.332, 7.231, 13.772]], "Se": [[1.156, 7.152, 7.851], [3.633, 12.846, 0.549], [10.744, 11.49, 7.818], [7.954, 9.382, 8.443], [9.867, 10.898, 0.694], [13.302, 0.214, 8.549], [2.22, 6.831, 11.572], [4.567, 8.679, 9.162], [9.199, 5.242, 3.461], [6.843, 11.935, 3.241], [3.276, 10.905, 11.693], [7.471, 13.981, 6.136], [6.758, 0.783, 0.976], [13.321, 12.507, 0.885], [9.067, 5.5, 7.122], [13.115, 10.003, 12.723], [11.8, 3.99, 9.415], [13.504, 9.898, 5.44], [9.661, 0.215, 9.118], [6.424, 3.789, 5.602], [8.602, 4.226, 14.437], [5.38, 3.891, 2.133], [11.449, 7.87, 9.43], [4.27, 14.303, 3.782], [2.781, 13.745, 8.981], [7.872, 1.951, 11.878], [5.118, 11.463, 6.917], [5.216, 6.401, 13.663], [12.973, 0.861, 4.629], [5.802, 1.335, 8.78], [0.593, 3.328, 6.783], [0.154, 13.435, 11.664], [12.7, 6.341, 6.328], [3.467, 10.392, 3.848]], "Te": [[12.322, 5.827, 12.712], [8.265, 1.166, 2.995], [1.328, 4.864, 0.185], [8.074, 3.838, 8.801], [0.537, 0.864, 14.3], [10.013, 11.18, 10.996], [0.77, 9.349, 2.684], [7.96, 5.735, 10.848], [10.664, 0.589, 0.206], [6.542, 12.428, 10.324], [11.699, 0.887, 12.166], [11.29, 2.425, 5.717], [4.749, 3.49, 12.189], [0.588, 3.081, 10.926], [4.043, 0.879, 12.607], [13.832, 4.821, 3.035], [1.604, 1.544, 2.208], [2.985, 1.615, 5.299], [12.126, 2.932, 1.716], [1.342, 13.125, 5.801], [6.414, 10.47, 13.33], [5.954, 7.742, 5.575], [10.522, 12.27, 3.879], [10.053, 8.329, 5.373], [9.184, 7.55, 13.254], [0.054, 10.63, 9.096], [12.914, 8.099, 1.716], [4.035, 4.638, 8.438], [2.878, 5.872, 4.443], [2.617, 8.847, 0.545], [6.606, 7.997, 2.291]]}}, "structure_relaxed_by_dft": {"cubic_cell_side_angstrom": 14.52, "positions_angstrom": {"Ge": [[10.407, 5.171, 1.348], [13.363, 13.864, 6.365], [13.78, 3.13, 13.713], [12.738, 12.649, 9.881], [9.329, 14.221, 11.461], [10.385, 9.084, 7.868], [4.891, 10.359, 1.761], [7.578, 14.03, 8.514], [1.733, 12.267, 10.324], [9.709, 3.742, 11.25], [6.793, 8.076, 14.26], [14.513, 12.002, 13.443], [8.95, 10.17, 12.967], [2.363, 11.457, 13.907], [12.16, 11.762, 5.801], [2.05, 13.392, 2.69], [4.604, 6.37, 1.76], [13.881, 5.447, 10.53], [8.303, 11.732, 5.119], [4.364, 3.698, 4.451], [2.11, 5.18, 6.9], [3.122, 6.804, 9.462], [12.157, 10.549, 0.371], [1.245, 10.651, 6.534], [8.358, 2.043, 14.095], [3.945, 9.226, 6.696], [4.749, 14.301, 10.168], [13.209, 4.271, 5.546], [6.679, 7.043, 8.397], [7.48, 3.615, 3.501], [2.342, 4.502, 12.376], [4.932, 12.102, 4.72], [11.352, 5.847, 8.31], [7.887, 9.368, 5.961], [14.354, 7.215, 13.876]], "Se": [[1.291, 7.152, 7.966], [3.692, 12.945, 0.601], [10.84, 11.449, 7.781], [8.009, 9.353, 8.403], [9.781, 10.8, 0.589], [13.298, 0.182, 8.559], [2.27, 6.834, 11.676], [4.732, 8.562, 9.312], [9.125, 5.253, 3.521], [6.837, 11.957, 3.186], [3.313, 11.155, 11.724], [7.614, 13.818, 6.109], [6.773, 0.816, 0.884], [13.271, 12.72, 0.787], [9.27, 5.383, 7.214], [13.149, 10.183, 12.701], [12.035, 3.98, 9.515], [13.65, 9.943, 5.42], [9.733, 0.222, 9.061], [6.422, 3.665, 5.668], [8.425, 4.343, 0.053], [5.368, 3.836, 2.208], [11.461, 7.897, 9.596], [4.211, 14.32, 3.875], [2.832, 13.707, 8.838], [7.737, 1.902, 11.825], [5.23, 11.409, 6.945], [5.099, 6.498, 13.856], [12.813, 0.918, 4.655], [5.846, 1.205, 8.604], [0.596, 3.313, 6.812], [0.153, 13.582, 11.609], [12.867, 6.397, 6.552], [3.464, 10.405, 3.911]], "Te": [[12.349, 5.859, 12.796], [8.223, 1.14, 2.933], [1.317, 4.841, 0.27], [8.187, 3.731, 8.91], [0.75, 0.868, 14.384], [9.956, 11.243, 10.936], [0.715, 9.489, 2.588], [7.972, 5.946, 10.867], [10.62, 0.816, 0.145], [6.628, 12.445, 10.376], [11.68, 1.116, 12.107], [11.276, 2.554, 5.862], [4.795, 3.493, 12.322], [0.638, 3.074, 11.046], [3.97, 0.871, 12.426], [13.755, 4.949, 3.128], [1.46, 1.521, 2.425], [2.868, 1.632, 5.375], [12.122, 3.019, 1.726], [1.242, 13.234, 5.749], [6.357, 10.51, 13.373], [5.978, 7.664, 5.524], [10.538, 12.097, 3.803], [10.175, 8.158, 5.451], [9.136, 7.537, 13.191], [0.123, 10.639, 9.084], [12.871, 8.286, 1.66], [3.984, 4.489, 8.592], [2.916, 5.908, 4.527], [2.534, 9.017, 0.468], [6.659, 8.112, 2.335]]}}, "run_times": ["melt and quench on a learned NEP in LAMMPS, and an anneal on PET-MAD-S 1.6, 6 runs (100 atoms): 658 to 1,570 s each on 4 vCPUs (AMD EPYC, Intel Xeon).", "r²SCAN+rVV10 relaxation in VASP, 6 runs (100 atoms): 529 to 1,332 s each on 16 vCPUs (AMD EPYC, Intel Xeon).", "r²SCAN response to a field in VASP, 4 runs (100 atoms): 1,402 to 3,432 s each on 16 vCPUs (AMD EPYC, Intel Xeon).", "r²SCAN+rVV10 force constants in VASP, 4 runs (100 atoms): 540 to 691 s each on 16 vCPUs (AMD EPYC).", "r²SCAN+rVV10 elastic constants in VASP, 6 runs (100 atoms): 856 to 1,307 s each on 16 vCPUs (AMD EPYC, Intel Xeon).", "HSE06 levels in VASP, 4 runs (100 atoms): 155 to 349 s each on 16 vCPUs (AMD EPYC, Intel Xeon).", "r²SCAN optical spectrum in VASP, 4 runs (100 atoms): 542 to 1,219 s each on 16 vCPUs (AMD EPYC, Intel Xeon)."]}